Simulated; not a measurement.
{"formula": "Na6CoSe4", "space_group": "P6_3mc", "property": "surface energy and band edges", "of": {"face": "(1 1 -2 0)", "termination": "Na (out of NaSe), with Se (out of NaSe) at 0.56 Å and Na at 0.66 Å beneath it as cut"}, "method": {"name": "r²SCAN on a slab, with HSE06 for the band edges that are marked so", "program": "dft", "known_error": "Magnets with a gap are untested, and on ten faces of other crystals ionisation energies were on average 0.8 eV too low in r²SCAN and 0.4 eV off in HSE06, and up to 1.7 and 1.1 too low."}, "notes": ["The slab was started in the crystal's magnetic order, and no other was tried at the face.", "The moments are sizes, for each element's outermost atoms, however deep those lie. Each is within a sphere whose radius is about 0.4 of its atom's shortest bond, so a change in that bond at the face changes the value by that alone.", "The cut isn't flat, but goes round some atoms.", "The cut breaks 17.5 Na–Se (2.85 to 3.53 Å) bonds per nm², for the two new faces together.", "The slab's atoms weren't shaken in DFT, so any distortion that orders the orbitals at the face may have been missed. In our tests with a U on six faces whose ions have a choice of orbitals, shaking lowered two surface energies, by 12 and 23%.", "The slab is bare and stoichiometric. A learned potential (PET-OMat) chose its cut and starting positions, from which r²SCAN relaxed it, with its middle held. A reconstruction may have been missed.", "The remaining notes are on the crystal's structure and ground state.", "r²SCAN can choose the wrong magnetic order, or give one to a crystal that really has none."], "caution": "Some of these results are doubtful; see the notes after them.", "structure": {"cell": {"a": 9.256, "c": 7.134}, "sites": [["Na", "6c", 0.1482, 0.8518, 0], ["Na", "6c", 0.471, 0.529, 0.3265], ["Co", "2b", "1/3", "2/3", 0.71], ["Se", "2b", "1/3", "2/3", 0.0527], ["Se", "6c", 0.1884, 0.8116, 0.6021]], "relaxed_in": "r²SCAN", "starting_structure": "a calculated one from the Materials Project", "slab": {"atoms": 110, "thickness_A": 23.1, "surface_cell": {"a": 7.13, "b": 16.03, "gamma": 90.0}}}, "values": {"surface_energy_J_per_m2": 0.37, "ionisation_energy_eV": 3.48, "electron_affinity_eV": 1.74, "ionisation_energy_hse06_eV": 4.22, "electron_affinity_hse06_eV": 1.39, "gap_at_face_eV": 1.75, "tensile_surface_stress_averaged_over_directions_N_per_m": -0.1, "outer_atoms_move_out_from_slab_middle_A": {"Na": -0.11}, "moment_within_spheres_of_topmost_atoms_μB": {"Co": 2.4}, "their_moment_within_spheres_in_the_crystal_μB": {"Co": 2.38}}, "ground_state": {"method": "r²SCAN", "program": "dft", "energy_above_hull_meV_per_atom": 0, "magnetic_order": "antiferromagnetic"}, "notes_on_the_results": {"notes": ["Those differ slightly, which adds to the error of any difference between the runs, and can by itself fail a check.", "The remaining notes are on the crystal's structure and ground state.", "Without a U, the gap in r²SCAN of a compound with moments on an open d shell can be several times too narrow."]}, "run_times": {"this_property": ["The learned potential PET-OMat, first guess at the structure, which DFT may not use (22 atoms): 10 s on 4 vCPUs (AMD EPYC).", "The learned potential PET-OMat, screening and relaxations of candidate slabs, 5 runs: from 93 s (at most 96 atoms, 1 face) to 5.7 min (at most 96 atoms, 10 faces) on 16 vCPUs (AMD EPYC), summing to 16 min.", "r²SCAN relaxation in a fixed cell, 9 runs (spin-polarised, cell with vacuum): from 78 s (44 atoms, 16 k-points, 2 steps) to 14 min (132 atoms, 4 k-points, 5 steps) on 16 vCPUs, summing to 41 min.", "r²SCAN single point, 22 runs (spin-polarised): from 17 s (44 atoms, 4 k-points, cell with vacuum) to 26 min (132 atoms, 6 k-points, cell with vacuum) on 16 vCPUs, summing to 1.9 h.", "r²SCAN single point, 4 runs (22 atoms, spin-polarised): from 51 s (3×3×3 k-mesh) to 2.0 min (45 k-points) on 4 vCPUs (Intel Xeon), summing to 4.9 min.", "r²SCAN single point, 2 runs (132 atoms, spin-polarised, cell with vacuum): 13 min (20 k-points) and 54 min (24 k-points) on 32 vCPUs.", "r²SCAN single point with band energies, 4 runs (spin-polarised, cell with vacuum): from 1.9 min (66 atoms, 9 k-points, bands at 14 k-points) to 47 min (132 atoms, 6 k-points, bands at 14 k-points) on 16 vCPUs, summing to 84 min.", "r²SCAN single point with band energies (22 atoms, 3×3×3 k-mesh, bands at 1 k-point, spin-polarised): 36 s on 4 vCPUs (Intel Xeon).", "HSE06 single point with band energies (22 atoms, 3×3×3 k-mesh, bands at 3 k-points, spin-polarised): 3.1 min on 32 vCPUs (Intel Xeon).", "HSE06 single point, 2 runs (spin-polarised, cell with vacuum): 2.0 min (44 atoms, 4 k-points) and 9.6 min (66 atoms, 2 k-points) on 16 vCPUs.", "HSE06 single point (88 atoms, 2 k-points, spin-polarised, cell with vacuum): 12 min on 32 vCPUs (Intel Xeon).", "r²SCAN single point, 2 runs (66 atoms, spin-polarised, cell with vacuum): 12 min (9 k-points) and 22 min (36 k-points) on 16 vCPUs.", "Together these used 124 vCPU-hours.", "These runs were for 6 cuts of its faces together."]}}